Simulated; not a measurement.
{"material": "amorphous SiO₂/largely crystalline HfO₂ with an oxide layer of 75% Sr and 25% Ta", "family": "dipole layers between amorphous silica and largely crystalline hafnia", "design": {"dopant": "Sr", "codopant": "Ta", "share": 25}, "added_cations_1e14_per_cm2": {"Sr": 5.44, "Ta": 1.81}, "method": "Learned potentials made this structure. NEP89 quenched the two films, and PET-MAD relaxed them, and then, with every mass set to 25 u, melted the middle of the stack at 5000 K, held it at 3200 K for 4.5 ps, cooled it to 1400 K in 9 ps and then to 100 K, and relaxed it. r²SCAN at 500 eV (PAW, Γ point, dipole correction) then relaxed it for up to 12 steps, towards 0.12 eV/Å. Atoms tagged 0 stayed where the potentials put them, and those tagged 2 moved as one body. The undoped stacks' and crystalline oxides' values were calculated beforehand in the DFT code, with the same PAW files. A threshold shift is the vacuum step of a blank, which is the same stack with a layer of HfO₂, less this stack's.", "check_against_measurements": "This method missed its check: for six elements, differences between mean shifts were 0.32 V off, where 0.25 was allowed and predicting no change gives 0.44. That supports a large change's direction, and not its size. The other quantities are unchecked. Measured with Sr alone, in other stacks: the most negative of five caps of unknown dose (Kirsch et al., Applied Physics Letters, 2008), whose shifts were 0.25 to 0.6 V in size (Sivasubramani et al., VLSI Symposium 2007).", "limits": "There is no silicon channel, gate metal or fixed charge, and the layer was put at the interface by hand. The potentials have no explicit long-range electrostatics. PET-MAD's energies favour large dipoles more than r²SCAN's do, so it probably exaggerates differences between layers. The slab's free faces can set its gap. The melt's height is fixed by an assumed volume for each oxide, which the added thickness mostly repeats.", "note": "This is one small glass. Its step scatters from glass to glass by 0.6 to 1.2 V, depending on the layer, so only the mean of many is a prediction. A state's shares are as the DFT code divides it among the atoms, and another division would give other shares.", "zero_of_the_shifts": "The blank only adds HfO₂ to HfO₂, which should shift nothing, yet its vacuum step lies 0.26 ± 0.05 V from that of the stack with no layer, for an unknown cause. So the zero of these shifts is unsure by about that much, and those from the blank were mostly more negative than the measured ones.", "threshold_shift_of_all_cells_V": {"mean": -0.908, "standard_error": 0.078, "cells": 128, "mean_from_the_stack_with_no_layer": -0.643}, "r2SCAN": {"vacuum_step_hafnia_less_silica_eV": -0.557, "slab_gap_eV": 4.292, "highest_filled_state_shares": {"O": 0.93, "Si": 0.02, "Hf": 0.04, "Ta": 0.0, "Sr": 0.01}, "lowest_empty_state_shares": {"O": 0.44, "Si": 0.01, "Hf": 0.51, "Ta": 0.01, "Sr": 0.03}, "threshold_shift_V": -0.24, "largest_force_left_eV_per_angstrom": 0.086, "dopants": {"Sr": {"effective_coordination_number": 4.67, "oxygen_bond_angstrom": 2.517, "share_of_its_oxygens_on_Si": 0.33, "share_of_its_oxygens_on_Hf": 0.5}, "Ta": {"effective_coordination_number": 4.3, "oxygen_bond_angstrom": 1.893, "share_of_its_oxygens_on_Si": 0.1, "share_of_its_oxygens_on_Hf": 0.6}}, "Si_O_Si_bridges": 45, "oxygens_on_one_Si": 6, "O_O_bonds": 0}, "structure_from_the_learned_potentials": {"cell_angstrom": [10.5, 10.5, 29.0], "elements": "O Si O O Si O O O Si O O O Si Si O O Si O O Si Si Si O O O O O O O Si Si O O Si O Si Si O Si O O O O O O O Si O O Si O Si O Si O Si O O O Si O O O Si O O Si Si O O O O O O Hf O O Hf O Hf O Hf O O Hf O O O O O O Hf O O Hf Hf O O Hf O Hf O O O O O O Hf Hf Hf O Hf O Hf Hf O Hf O O O O Hf O O O Hf Hf O O Hf O O O Hf O O Hf O O O Hf O O O O Ta O O Sr O Sr O O O Sr O O O Sr O Sr Sr Ta", "tags": "1110100111100111100000000110110111001101000010001111101001101001000010112221222212112121221121211111221121111122211211221122122112221211122212211111111111111111111", "positions_angstrom": [[0.411, 8.485, 12.34], [9.656, 9.551, 12.125], [5.894, 6.058, 9.106], [5.727, 4.44, 7.267], [6.046, 8.277, 10.931], [9.86, 3.636, 5.867], [4.069, 10.345, 7.606], [7.394, 7.91, 10.12], [3.914, 1.82, 12.959], [6.97, 3.884, 9.68], [10.188, 6.08, 16.231], [3.89, 1.062, 5.263], [5.192, 7.603, 6.051], [6.041, 0.972, 10.858], [0.675, 5.323, 10.24], [3.134, 5.898, 9.286], [1.521, 6.352, 9.284], [2.062, 2.992, 5.616], [9.553, 6.292, 6.025], [6.739, 4.906, 8.424], [4.602, 10.347, 6.06], [10.162, 10.208, 6.493], [0.714, 2.523, 7.803], [4.682, 3.587, 5.179], [3.867, 2.398, 7.522], [8.391, 8.722, 12.719], [2.422, 1.881, 12.121], [0.279, 1.008, 5.696], [8.933, 2.298, 9.061], [8.541, 8.709, 9.333], [3.622, 2.554, 5.902], [1.483, 7.823, 9.946], [5.016, 1.819, 11.754], [7.977, 7.166, 12.603], [6.201, 0.14, 6.228], [4.479, 6.776, 8.895], [1.802, 8.322, 11.486], [0.623, 1.364, 10.22], [4.22, 1.172, 8.548], [3.101, 1.21, 9.672], [7.399, 4.626, 5.291], [4.439, 8.884, 5.353], [8.222, 4.952, 7.738], [5.248, 6.187, 5.256], [5.655, 1.202, 9.286], [1.017, 6.368, 7.732], [5.783, 4.693, 5.674], [9.318, 7.638, 8.361], [8.268, 6.453, 14.018], [10.075, 5.134, 11.536], [2.25, 9.892, 11.324], [2.051, 0.919, 10.845], [9.919, 0.399, 12.924], [8.778, 4.847, 6.191], [6.02, 9.889, 11.242], [7.301, 9.563, 6.73], [8.658, 9.953, 5.952], [9.187, 3.776, 11.236], [2.658, 7.261, 12.31], [10.303, 7.266, 7.116], [7.472, 1.719, 11.141], [10.142, 0.188, 8.047], [4.367, 7.405, 7.421], [8.145, 2.956, 10.304], [7.586, 9.566, 8.333], [0.325, 8.695, 6.462], [10.347, 1.604, 8.814], [0.586, 2.57, 6.188], [8.952, 6.326, 11.57], [6.732, 8.081, 6.328], [9.386, 9.539, 10.456], [4.688, 7.918, 10.083], [8.601, 9.392, 21.807], [5.102, 6.669, 22.006], [1.602, 8.143, 23.392], [6.929, 8.04, 19.666], [3.344, 1.747, 23.816], [10.348, 0.306, 22.286], [5.095, 4.139, 21.809], [10.348, 5.555, 22.292], [0.229, 8.931, 15.339], [5.104, 8.142, 23.396], [1.734, 2.483, 18.488], [10.153, 0.898, 16.347], [6.85, 0.305, 22.293], [3.344, 7.974, 19.796], [6.848, 1.744, 23.821], [8.676, 2.566, 18.118], [10.352, 9.438, 23.759], [1.6, 6.668, 22.004], [7.876, 9.838, 15.402], [8.569, 3.966, 19.603], [1.598, 1.419, 22.0], [8.562, 0.06, 18.169], [8.596, 2.891, 23.397], [1.63, 9.058, 19.674], [3.362, 0.03, 20.126], [5.149, 0.004, 18.155], [6.869, 1.379, 18.337], [5.038, 5.251, 18.087], [1.596, 2.89, 23.393], [6.855, 9.438, 23.769], [3.322, 4.911, 20.184], [8.479, 5.435, 18.073], [3.351, 6.999, 23.816], [5.027, 7.856, 17.94], [4.577, 2.593, 18.53], [5.149, 4.057, 19.73], [10.378, 1.394, 18.525], [3.266, 6.638, 17.843], [10.348, 1.744, 23.817], [3.35, 5.555, 22.291], [8.601, 6.669, 22.005], [3.242, 1.084, 18.213], [1.463, 4.066, 19.709], [8.598, 1.422, 22.003], [10.425, 6.6, 18.289], [10.332, 8.008, 19.889], [3.354, 9.441, 23.767], [10.353, 6.996, 23.82], [10.299, 5.353, 20.052], [8.624, 9.193, 19.696], [5.107, 9.389, 21.811], [5.1, 1.418, 22.007], [6.805, 5.349, 20.101], [8.603, 8.142, 23.393], [6.849, 5.554, 22.294], [10.277, 2.85, 19.992], [1.596, 5.31, 18.173], [3.349, 0.305, 22.29], [6.839, 4.187, 23.77], [1.606, 9.39, 21.806], [1.545, 7.812, 17.959], [5.096, 2.893, 23.395], [6.876, 0.047, 20.146], [10.27, 0.102, 20.148], [5.068, 9.144, 19.642], [8.59, 4.141, 21.812], [6.853, 6.995, 23.821], [1.596, 4.14, 21.81], [6.609, 6.564, 18.3], [10.341, 4.187, 23.766], [3.345, 4.19, 23.767], [6.833, 2.84, 19.781], [6.454, 1.685, 16.421], [8.399, 5.666, 15.744], [3.321, 1.156, 16.301], [6.348, 7.299, 12.238], [5.318, 10.081, 15.687], [3.956, 3.259, 13.686], [4.693, 3.416, 16.05], [8.045, 3.953, 15.348], [3.191, 6.396, 15.979], [1.464, 10.445, 18.218], [8.378, 1.716, 14.63], [6.864, 6.564, 16.325], [9.028, 8.153, 17.721], [3.98, 0.483, 13.806], [1.541, 0.416, 14.642], [0.526, 5.034, 12.811], [2.84, 4.814, 12.058], [1.255, 6.877, 14.52], [9.371, 9.596, 16.393]]}, "structure_after_r2SCAN": {"cell_angstrom": [10.5, 10.5, 29.0], "elements": "O Si O O Si O O O Si O O O Si Si O O Si O O Si Si Si O O O O O O O Si Si O O Si O Si Si O Si O O O O O O O Si O O Si O Si O Si O Si O O O Si O O O Si O O Si Si O O O O O O Hf O O Hf O Hf O Hf O O Hf O O O O O O Hf O O Hf Hf O O Hf O Hf O O O O O O Hf Hf Hf O Hf O Hf Hf O Hf O O O O Hf O O O Hf Hf O O Hf O O O Hf O O Hf O O O Hf O O O O Ta O O Sr O Sr O O O Sr O O O Sr O Sr Sr Ta", "tags": "1110100111100111100000000110110111001101000010001111101001101001000010112221222212112121221121211111221121111122211211221122122112221211122212211111111111111111111", "positions_angstrom": [[0.344, 8.575, 12.359], [9.493, 9.505, 12.107], [5.879, 6.043, 9.115], [5.727, 4.44, 7.267], [6.012, 8.254, 10.878], [9.86, 3.636, 5.867], [4.069, 10.345, 7.606], [7.356, 7.868, 10.068], [3.726, 1.722, 12.952], [6.947, 3.86, 9.657], [9.585, 5.857, 16.113], [3.89, 1.062, 5.263], [5.192, 7.603, 6.051], [5.994, 0.938, 10.889], [0.64, 5.28, 10.188], [3.122, 5.918, 9.285], [1.504, 6.337, 9.29], [2.062, 2.992, 5.616], [9.553, 6.292, 6.025], [6.739, 4.906, 8.424], [4.602, 10.347, 6.06], [10.162, 10.208, 6.493], [0.714, 2.523, 7.803], [4.682, 3.587, 5.179], [3.867, 2.398, 7.522], [8.304, 8.561, 12.669], [2.321, 1.884, 12.039], [0.279, 1.008, 5.696], [8.896, 2.251, 9.022], [8.511, 8.682, 9.319], [3.622, 2.554, 5.902], [1.385, 7.796, 9.964], [4.964, 1.676, 11.863], [7.847, 7.027, 12.514], [6.201, 0.14, 6.228], [4.479, 6.776, 8.895], [1.719, 8.333, 11.49], [0.57, 1.344, 10.22], [4.22, 1.172, 8.548], [3.062, 1.21, 9.63], [7.399, 4.626, 5.291], [4.439, 8.884, 5.353], [8.222, 4.952, 7.738], [5.248, 6.187, 5.256], [5.626, 1.203, 9.32], [1.017, 6.368, 7.732], [5.783, 4.693, 5.674], [9.318, 7.638, 8.361], [7.974, 6.247, 13.905], [10.034, 5.071, 11.46], [2.21, 9.873, 11.238], [2.01, 0.898, 10.79], [9.587, 0.38, 12.887], [8.778, 4.847, 6.191], [6.039, 9.851, 11.228], [7.301, 9.563, 6.73], [8.658, 9.953, 5.952], [9.171, 3.711, 11.173], [2.55, 7.276, 12.324], [10.303, 7.266, 7.116], [7.41, 1.714, 11.142], [10.142, 0.188, 8.047], [4.367, 7.405, 7.421], [8.109, 2.907, 10.268], [7.586, 9.566, 8.333], [0.325, 8.695, 6.462], [10.347, 1.604, 8.814], [0.586, 2.57, 6.188], [8.899, 6.252, 11.503], [6.732, 8.081, 6.328], [9.314, 9.52, 10.446], [4.654, 7.96, 10.023], [7.868, 9.212, 21.625], [4.369, 6.489, 21.824], [0.87, 7.964, 23.21], [6.235, 7.88, 19.464], [2.611, 1.568, 23.634], [9.616, 0.127, 22.104], [4.362, 3.96, 21.627], [9.616, 5.376, 22.111], [-0.376, 8.827, 15.22], [4.371, 7.963, 23.214], [1.045, 2.318, 18.352], [9.46, 0.777, 16.2], [6.117, 0.125, 22.111], [2.646, 7.811, 19.603], [6.115, 1.565, 23.639], [7.962, 2.4, 17.976], [9.619, 9.259, 23.577], [0.867, 6.489, 21.822], [7.272, 9.655, 15.184], [7.862, 3.803, 19.437], [0.866, 1.24, 21.818], [7.861, -0.122, 17.996], [7.863, 2.712, 23.215], [0.924, 8.914, 19.489], [2.629, -0.142, 19.947], [4.439, -0.16, 18.012], [6.175, 1.201, 18.23], [4.363, 5.091, 17.898], [0.863, 2.711, 23.211], [6.122, 9.259, 23.587], [2.615, 4.779, 19.991], [7.772, 5.258, 17.865], [2.618, 6.819, 23.634], [4.346, 7.706, 17.751], [3.906, 2.424, 18.388], [4.449, 3.914, 19.564], [9.685, 1.244, 18.361], [2.577, 6.469, 17.72], [9.615, 1.564, 23.635], [2.617, 5.376, 22.109], [7.868, 6.49, 21.823], [2.553, 0.936, 18.046], [0.755, 3.907, 19.539], [7.866, 1.242, 21.822], [9.756, 6.438, 18.124], [9.629, 7.849, 19.715], [2.621, 9.261, 23.585], [9.62, 6.817, 23.638], [9.581, 5.189, 19.867], [7.931, 9.015, 19.523], [4.374, 9.21, 21.629], [4.367, 1.238, 21.825], [6.093, 5.207, 19.906], [7.87, 7.963, 23.212], [6.116, 5.375, 22.112], [9.568, 2.696, 19.82], [0.91, 5.145, 18.008], [2.616, 0.126, 22.108], [6.106, 4.007, 23.588], [0.873, 9.21, 21.624], [0.854, 7.654, 17.794], [4.363, 2.713, 23.213], [6.161, -0.124, 19.972], [9.563, -0.064, 19.965], [4.367, 8.973, 19.474], [7.857, 3.962, 21.63], [6.121, 6.815, 23.639], [0.863, 3.96, 21.628], [5.918, 6.421, 18.085], [9.609, 4.007, 23.584], [2.612, 4.01, 23.585], [6.129, 2.695, 19.637], [5.837, 1.443, 16.298], [7.778, 5.47, 15.653], [2.669, 1.042, 16.151], [6.236, 7.196, 12.119], [4.733, 9.804, 15.614], [3.81, 3.167, 13.653], [4.254, 3.27, 15.98], [7.322, 3.791, 15.194], [2.56, 6.295, 15.85], [0.759, 10.287, 18.018], [7.717, 1.547, 14.493], [6.222, 6.42, 16.098], [8.338, 7.973, 17.523], [3.636, 0.367, 13.756], [0.996, 0.322, 14.555], [0.454, 4.977, 12.748], [2.805, 4.869, 12.193], [0.669, 6.787, 14.461], [8.728, 9.452, 16.235]]}, "run_times": ["melt and quench of 2 cells with the learned potential PET-MAD, 64 runs (163 atoms): 2,571 to 5,003 s each on 4 vCPUs (AMD EPYC, Intel Xeon).", "r²SCAN relaxation, 128 runs (163 atoms): 130 to 856 s each on 16 vCPUs (AMD EPYC, Intel Xeon).", "HSE06 single point, 4 runs (163 atoms): 419 to 709 s each on 16 vCPUs (AMD EPYC, Intel Xeon)."]}